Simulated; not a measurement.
{"formula": "Ca3CdCl8", "space_group": "R-3m", "property": "band gap", "method": {"name": "HSE06, without phonons or spin–orbit coupling, but for the values that name the coupling", "program": "dft"}, "structure": {"cell": {"a": 8.059, "c": 17.075}, "sites": [["Ca", "9d", 0.5, 0, 0.5], ["Cd", "3b", 0, 0, 0.5], ["Cl", "6c", 0, 0, 0.2483], ["Cl", "18h", 0.1617, 0.8383, 0.5823]], "relaxed_in": "r²SCAN+rVV10", "starting_structure": "a calculated one from the Alexandria database"}, "values": {"band_gap_eV": 5.21, "gap_type": "direct", "valence_top_at": "Γ", "conduction_bottom_at": "Γ", "least_direct_gap_eV": 5.21, "band_gap_with_spin_orbit_eV": 5.2}, "ground_state": {"method": "r²SCAN+rVV10", "program": "dft", "energy_above_hull_meV_per_atom": 31, "band_gap_eV": 4.34, "magnetic_order": "none"}, "notes_on_the_results": {"notes": ["The gap with spin–orbit coupling is HSE06's, less the 0.01 eV that the coupling takes from the gap in r²SCAN on this structure."], "on_the_method": {"known_error": "In our tests on ten ionic halides to which it gave 4 to 6 eV, HSE06 was 1.1 to 2.6 eV narrower than the measured band gap."}}, "run_times": {"this_property": ["HSE06 single point with band energies (12 atoms, 3×3×3 k-mesh, bands at 3 k-points): 22 s on 16 vCPUs (Intel Xeon).", "r²SCAN single point, 2 runs (12 atoms): 7 s (3×3×3 k-mesh) and 10 s (5×5×5 k-mesh) on 4 vCPUs (Intel Xeon).", "r²SCAN single point with band energies, 2 runs (12 atoms, 3×3×3 k-mesh): 8 s (bands at 3 k-points) and 19 s (bands at 42 k-points) on 4 vCPUs (Intel Xeon).", "r²SCAN+SOC single point with band energies (12 atoms, 3×3×3 k-mesh, with a search for the band edges over many further k-points): 16 s on 16 vCPUs (Intel Xeon).", "Together these used 13 vCPU-minutes.", "Of these, the runs added for a study of the band edges with spin–orbit coupling (methods run: r²SCAN, r²SCAN+SOC) used 7.2 vCPU-minutes.", "A calculation may also rest on runs that weren't added for it."]}}